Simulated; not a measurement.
{"fragment": "Co(acac)3", "formula": "CoC15H21O6", "covered_by": "CH3*, 4 in the cell, or 2.6 a nm²", "abbreviations": {"acac": "acetylacetonate, C5H7O2"}, "face": "CoSi(100)", "about": "Part of a network of reactions for the thermal atomic layer deposition of CoSi on itself. The slab was cut from the crystal at rev-vdW-DF2's lattice (a = 4.419 Å), and is 7.5 Å thick, with its lowest 50% of atoms held and Co and Si outermost. In rev-vdW-DF2 it had the lowest surface energy, by only 1 to 3%, of 29 endings of 6 low-index faces that aren't polar, each in its smallest cell, at chemical potentials midway between those of the film's equilibria with its two neighbouring solids. In rev-vdW-DF2's tests of this slab with Cl, CO and an adatom, a finer k-mesh than the energies' moved an energy of adsorption by up to 0.008 eV (0.5%), a wider cell (where the site was the same) by 0.005 eV (0.3%), and more held layers by 0.01 eV (0.7%), where the percentages are of those energies' mean size. The clean slab has no moment in rev-vdW-DF2, but r²SCAN+rVV10 has a magnetic state that is 20 meV an atom lower, which isn't used.", "method": "Plane-wave PAW DFT in our DFT code. rev-vdW-DF2 made the structures and vibrations, from starts that learned potentials proposed, and r²SCAN+rVV10, optB88-vdW and RPBE are single points on those structures. optB88-vdW is close kin to rev-vdW-DF2, so their agreement shows little. RPBE has no dispersion, so it binds large fragments too weakly, to the slab and to each other. A star marks what is adsorbed. Energies are electronic, with no zero-point energy unless they say so. PET-MAD ran with D3 dispersion. The slab is Co64Si64, with its lowest 64 atoms held, in a cell of 1.56 nm² by 30 Å, with a dipole correction. Its k-mesh is 2×2 shifted for structures and 2×2 shifted for energies, which are extrapolated from a Gaussian smearing of 0.2 eV. Each energy had a search for lower electronic states. rev-vdW-DF2's also tested for a magnet, and the other methods have spin only where it found one. In a bond or a structure the slab's atoms are marked (s) and the layer's (l), and z is from the slab's highest atom under the layer alone. Atoms count as bonded within 1.22 times the sum of their covalent radii plus 0.1 Å, and hollows of different stacking aren't told apart. Wavenumbers are with the slab held still, so by the reduced mass the stretch of a bond to one of its atoms is too low, by up to about half where that atom is much the lighter. The layer is held still too, so the stretch of a heavy atom's bond to one of its light atoms can be several times too low. The layer's copies are spectators, and whatever the equation names is added to them. Every structure has that same count, which stay whole on the slab but are arranged anew, and its energy is taken against the layer alone, as its own search arranged it, which needn't be the lowest way. What is added can squeeze the spectators into the rest of a small cell, which can cost more than on a wide face at this coverage. Only a metal atom that is added, bare or in a complex, may bond to spectators, and not if one of its ligands is their like. Any other bond to one counts as another species, and so as another step. Whether such a layer would form, or last at a process's temperature, isn't tested here.", "the_layer_alone_in_rev-vdW-DF2": {"copies_by_their_bonds": {"C to 1 Co and 1 Si; H to 1 Co": 4}}, "known_errors": ["Against 9 binding energies of H, O and small molecules on Ru, Rh and Ir, derived from measurements, the mean absolute error was 0.33 eV (29% of the mean size) in rev-vdW-DF2, 0.49 (43%) in r²SCAN+rVV10, 0.33 (29%) in optB88-vdW and 0.29 (25%) in RPBE. In rev-vdW-DF2, all of them were too strong. RPBE's error is mostly that of NH₃ and two alkanes, which it binds too weakly or not at all. In rev-vdW-DF2, 7 differences between them of over 0.2 eV (0.61 on average) were 25% off, and 100% had the right sign. So rev-vdW-DF2 missed our pass mark (0.2 eV and 25%, with differences under 50% off and 85% right in sign). Trends between faces are barely tested. No measured case had a halogen, a precursor or a large ligand, or was on Mo or a compound.", "In all 26 whole reactions that were checked against tabulated enthalpies (of metal halides, carbonyls and RuO₄), all four methods put the way from the gaseous precursor to the film too far uphill, by a mean 1.6 to 1.9 eV a molecule (47% to 57% of the mean size). Their spread doesn't show this error, and how it's shared among the steps is unknown.", "That check is of clean faces. Among spectators only two values were checked, water's binding among O on Ru and CO's barrier to burning among O on Rh (with 0.44 of a layer, against the measured 0.5), and the mean absolute error was 0.18 eV (20% of the mean size) in rev-vdW-DF2, 0.33 (37%) in r²SCAN+rVV10, 0.18 (21%) in optB88-vdW and 0.27 (30%) in RPBE. These are too few for a pass.", "A lower arrangement may exist. A fragment that is no step's reactant has seldom had such a start.", "Of 161 random states and tops on covered faces, a search twice as long from another seed found one lower by over 0.1 eV for 29 (18%), by 1.12 eV at most, and only a higher one for 25. It found one for 1 of the 2 that had none.", "In 14 random cases with no spin in the narrower cells, VASP's r²SCAN+rVV10 gave the saddles' heights over their two ends within 0.008 eV of this program's on average (1.0% of their mean size), and 0.04 eV at worst."], "search": "The learned potential PET-MAD relaxed 56 starts, and then 48 changes to the lowest. The starts brought the free molecule down onto the layer or into a hole in it, or took its poses from the clean face, so a lower form may lie behind a barrier. Another learned potential relaxed the lowest again. DFT relaxed 5 of the proposed structures.", "reaction": "Co(acac)3(g) → Co(acac)3*", "its_energy_eV": {"covered": {"rev-vdW-DF2": -1.84, "r²SCAN+rVV10": -2.14, "optB88-vdW": -2.09, "RPBE": 1.42, "range": "3.56 eV, 190% of their mean size (0.30 eV without RPBE)", "signs": "differ, but only by RPBE's"}, "clean": {"rev-vdW-DF2": -2.16, "r²SCAN+rVV10": -2.54, "optB88-vdW": -2.31, "RPBE": 0.79}}, "rise_from_the_clean_face_eV": {"rev-vdW-DF2": 0.32, "r²SCAN+rVV10": 0.4, "optB88-vdW": 0.23, "RPBE": 0.62, "range": "0.39 eV, 99% of their mean size (0.17 eV without RPBE)", "signs": "agree"}, "in_rev-vdW-DF2": {"bonded": "C to 1 Co (×2); O to 1 Si; O to 1 Co", "bonded_on_the_clean_face": "C to 1 Co (×2); O to 1 Si; O to 1 Co", "bonds_to_the_slab_Å": {"C8–Co(s)": [2.1], "C10–Co(s)": [2.07], "O15–Si(s)": [1.79], "O29–Co(s)": [2.04]}, "own_bonds_Å": {"C2–C6": 1.5, "Co1–O7": 1.91, "C6–O7": 1.28, "C6–C8": 1.43, "C8–C10": 1.44, "C10–C11": 1.51, "Co1–O15": 1.94, "C10–O15": 1.44, "C16–C20": 1.5, "Co1–O21": 1.9, "C20–O21": 1.28, "C20–C22": 1.41, "C22–C24": 1.4, "C24–C25": 1.5, "Co1–O29": 1.93, "C24–O29": 1.33, "C30–C34": 1.51, "Co1–O35": 1.88, "C34–O35": 1.28, "C34–C36": 1.4, "C36–C38": 1.4, "C38–C39": 1.51, "Co1–O43": 1.89, "C38–O43": 1.28}, "bader_charge_e": -0.89, "bader_charges_e": {"Co1": 1.4, "C2": -0.01, "C6": 0.77, "O7": -1.07, "C8": -0.12, "C10": 0.3, "C11": 0.02, "O15": -1.22, "C16": 0.01, "C20": 0.74, "O21": -1.06, "C22": -0.05, "C24": 0.61, "C25": 0.02, "O29": -1.07, "C30": 0.02, "C34": 0.75, "O35": -1.07, "C36": -0.05, "C38": 0.76, "C39": 0.02, "O43": -1.07}, "work_function_eV": {"the_layer_alone": 4.27, "with_it": 3.28}, "to_the_nearest_spectators_Å": ["H9–H(l) 1.83", "H27–H(l) 2.17", "O7–H(l) 2.32"], "structure_Å": "Co1 0.00 0.00 3.17; C2 0.18 4.17 2.89; H3 0.67 4.55 1.97; H4 0.91 4.20 3.71; H5 -0.66 4.84 3.09; C6 -0.29 2.77 2.66; O7 0.51 1.83 3.01; C8 -1.60 2.57 2.10; H9 -2.29 3.37 2.36; C10 -2.16 1.30 1.75; C11 -3.49 0.86 2.29; H12 -3.35 0.45 3.31; H13 -3.93 0.05 1.67; H14 -4.22 1.68 2.32; O15 -1.23 0.21 1.70; C16 -0.43 -4.15 3.38; H17 -1.05 -4.37 2.49; H18 -1.09 -4.14 4.26; H19 0.32 -4.95 3.46; C20 0.21 -2.80 3.17; O21 -0.57 -1.80 3.34; C22 1.57 -2.70 2.84; H23 2.21 -3.57 2.98; C24 2.16 -1.52 2.38; C25 3.63 -1.27 2.56; H26 3.76 -0.98 3.61; H27 4.24 -2.16 2.35; H28 3.97 -0.45 1.92; O29 1.45 -0.47 1.98; C30 -2.51 1.11 6.32; H31 -2.35 1.29 7.38; H32 -2.90 2.02 5.84; H33 -3.27 0.32 6.20; C34 -1.24 0.68 5.62; O35 -1.38 0.50 4.36; C36 -0.06 0.51 6.34; H37 -0.07 0.71 7.41; C38 1.15 0.09 5.76; C39 2.38 -0.08 6.60; H40 2.19 0.13 7.66; H41 3.17 0.60 6.24; H42 2.76 -1.10 6.50; O43 1.31 -0.18 4.52; Co(s) -1.82 2.39 0.02; Si(s) -0.76 0.22 -0.03; Co(s) 1.40 -0.76 -0.03; H(l) -3.84 4.36 2.38; H(l) 4.43 -4.19 1.63; H(l) 2.65 2.17 2.18"}, "run_times": ["a search for a fragment's layers with the learned potential PET-MAD (224 atoms): 8,632 s on 16 vCPUs (AMD EPYC).", "anneals by molecular dynamics, and relaxations with a learned potential, and not DFT (144 atoms): 130 s on one shared H100.", "relaxations with a learned potential, and not DFT, 2 runs (144 to 187 atoms): 1 to 3 s each on one shared H100.", "rev-vdW-DF2 relaxation of a slab in our DFT code, 9 runs (144 to 187 atoms): 135 to 2,363 s each on 16 vCPUs (AMD EPYC, Intel Xeon).", "rev-vdW-DF2 single point on a slab in our DFT code, with a search for lower electronic states, 4 runs (144 to 187 atoms): 183 to 4,348 s each on 16 vCPUs (AMD EPYC, Intel Xeon).", "a search for a fragment's poses with the learned potential PET-MAD (171 atoms): 3,131 s on 16 vCPUs (AMD EPYC).", "a search for a fragment's poses among spectators with the learned potential PET-MAD (187 atoms): 2,082 s on 16 vCPUs (Intel Xeon).", "r²SCAN+rVV10 single point on a slab in our DFT code, with a search for lower electronic states, 2 runs (144 to 187 atoms): 293 to 444 s each on 16 vCPUs (AMD EPYC).", "optB88-vdW single point on a slab in our DFT code, with a search for lower electronic states, 2 runs (144 to 187 atoms): 86 to 178 s each on 16 vCPUs (Intel Xeon).", "RPBE single point on a slab in our DFT code, with a search for lower electronic states, 2 runs (144 to 187 atoms): 82 to 162 s each on 16 vCPUs (Intel Xeon).", "rev-vdW-DF2 force constants of an adsorbate by finite differences in our DFT code, 8 runs (187 atoms): 1,081 to 4,490 s each on 16 vCPUs (AMD EPYC, Intel Xeon)."]}